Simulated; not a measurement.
{"material": "amorphous SiO₂/largely crystalline HfO₂ with an oxide layer of 50% Lu and 50% Ti", "family": "dipole layers between amorphous silica and largely crystalline hafnia", "design": {"dopant": "Lu", "codopant": "Ti", "share": 50}, "added_cations_1e14_per_cm2": {"Lu": 3.63, "Ti": 3.63}, "method": "Learned potentials made this structure. NEP89 quenched the two films, and PET-MAD relaxed them, and then, with every mass set to 25 u, melted the middle of the stack at 5000 K, held it at 3200 K for 4.5 ps, cooled it to 1400 K in 9 ps and then to 100 K, and relaxed it. r²SCAN at 500 eV (PAW, Γ point, dipole correction) then relaxed it for up to 12 steps, towards 0.12 eV/Å. Atoms tagged 0 stayed where the potentials put them, and those tagged 2 moved as one body. The undoped stacks' and crystalline oxides' values were calculated beforehand in the DFT code, with the same PAW files. A threshold shift is the vacuum step of a blank, which is the same stack with a layer of HfO₂, less this stack's.", "check_against_measurements": "This method missed its check: for six elements, differences between mean shifts were 0.32 V off, where 0.25 was allowed and predicting no change gives 0.44. That supports a large change's direction, and not its size. The other quantities are unchecked. No measured shift was compared for Lu. Measured with Ti alone, in other stacks: about +0.25 V for 1 nm of its oxide (Maeng et al., Applied Physics Letters 96, 082905, 2010).", "limits": "There is no silicon channel, gate metal or fixed charge, and the layer was put at the interface by hand. The potentials have no explicit long-range electrostatics. PET-MAD's energies favour large dipoles more than r²SCAN's do, so it probably exaggerates differences between layers. The slab's free faces can set its gap. The melt's height is fixed by an assumed volume for each oxide, which the added thickness mostly repeats.", "note": "This is one small glass. Its step scatters from glass to glass by 0.6 to 1.2 V, depending on the layer, so only the mean of many is a prediction. A state's shares are as the DFT code divides it among the atoms, and another division would give other shares.", "zero_of_the_shifts": "The blank only adds HfO₂ to HfO₂, which should shift nothing, yet its vacuum step lies 0.26 ± 0.05 V from that of the stack with no layer, for an unknown cause. So the zero of these shifts is unsure by about that much, and those from the blank were mostly more negative than the measured ones. This layer's mean shift is negative from the blank and positive from the stack with no layer, so the calculation doesn't show which way it moves a threshold.", "threshold_shift_of_all_cells_V": {"mean": -0.128, "standard_error": 0.069, "cells": 127, "mean_from_the_stack_with_no_layer": 0.135}, "r2SCAN": {"vacuum_step_hafnia_less_silica_eV": -1.254, "slab_gap_eV": 3.184, "highest_filled_state_shares": {"O": 0.96, "Si": 0.0, "Hf": 0.04, "Ti": 0.0, "Lu": 0.0}, "lowest_empty_state_shares": {"O": 0.23, "Si": 0.0, "Hf": 0.04, "Ti": 0.71, "Lu": 0.02}, "threshold_shift_V": 0.37, "largest_force_left_eV_per_angstrom": 0.407, "dopants": {"Lu": {"effective_coordination_number": 4.52, "oxygen_bond_angstrom": 2.148, "share_of_its_oxygens_on_Si": 0.11, "share_of_its_oxygens_on_Hf": 0.72}, "Ti": {"effective_coordination_number": 4.63, "oxygen_bond_angstrom": 1.886, "share_of_its_oxygens_on_Si": 0.0, "share_of_its_oxygens_on_Hf": 0.82}}, "Si_O_Si_bridges": 46, "oxygens_on_one_Si": 4, "O_O_bonds": 0}, "structure_from_the_learned_potentials": {"cell_angstrom": [10.5, 10.5, 29.0], "elements": "O Si O O O O Si O O O Si O O Si O O Si Si Si O O Si O O O Si Si O Si O O O Si O O Si Si O O Si O Si O Si O O O O Si Si O O Si O O Si O O Si O O O O O O O Si O O O Si O O O Hf O O O O O Hf O O Hf O O Hf O O O Hf O O O Hf O O O Hf O Hf O O O O O O O O O O O Hf O O Hf Hf Hf O O Hf O O Hf Hf Hf Hf Hf Hf Hf O O O Hf Hf Hf O O O O O O Hf O O O Ti O O Ti Lu Lu O Lu Ti O Ti O O O O O O O O Lu", "tags": "0100100010110011011101001011001101001001100010000001001000010111011011111122122211121122122121122121112221121222221121222221212221111111211112121111111111111111111111", "positions_angstrom": [[7.891, 5.193, 6.42], [9.411, 1.837, 10.372], [6.822, 0.282, 8.15], [1.609, 0.13, 8.101], [1.86, 1.571, 10.357], [0.536, 1.276, 5.979], [8.693, 3.921, 7.084], [8.406, 7.182, 8.121], [3.33, 8.784, 11.713], [0.491, 7.145, 8.014], [10.167, 4.615, 9.649], [7.863, 1.891, 9.945], [2.058, 3.404, 5.47], [9.74, 7.282, 9.06], [9.752, 6.109, 10.187], [3.665, 5.341, 10.032], [4.563, 2.6, 8.359], [1.945, 7.968, 11.513], [4.141, 4.07, 10.896], [7.467, 4.956, 13.436], [5.439, 8.671, 7.853], [9.731, 9.437, 11.247], [3.94, 5.146, 5.332], [1.858, 6.798, 5.741], [5.547, 4.495, 11.571], [4.308, 0.776, 6.03], [6.165, 5.522, 12.698], [0.709, 9.025, 11.758], [6.03, 9.64, 9.004], [7.02, 7.79, 5.947], [3.422, 10.035, 14.477], [3.768, 0.882, 12.03], [7.302, 1.797, 8.416], [9.698, 8.746, 9.763], [4.41, 7.724, 5.586], [0.564, 7.515, 6.418], [6.92, 8.497, 11.654], [9.622, 7.086, 5.79], [4.414, 2.258, 5.282], [2.512, 1.919, 11.831], [4.945, 5.744, 13.78], [1.221, 1.483, 8.903], [6.127, 2.892, 8.457], [3.434, 6.524, 6.068], [3.479, 9.268, 16.834], [3.928, 3.719, 7.404], [5.436, 10.142, 5.673], [4.317, 1.161, 7.622], [8.194, 6.815, 6.541], [3.628, 3.622, 5.815], [8.135, 2.38, 7.132], [1.639, 6.852, 12.654], [0.884, 2.815, 6.4], [3.536, 6.479, 7.677], [10.118, 1.395, 8.994], [1.424, 10.497, 6.479], [8.848, 4.271, 8.645], [2.868, 0.084, 5.742], [5.616, 8.594, 6.237], [10.043, 3.345, 10.705], [0.703, 9.109, 6.16], [6.529, 6.979, 12.013], [3.075, 3.47, 11.965], [4.83, 10.207, 9.953], [10.112, 3.799, 6.311], [4.131, 2.785, 9.88], [2.554, 6.044, 9.093], [1.507, 2.741, 7.916], [1.23, 4.954, 9.14], [6.924, 8.779, 10.048], [4.39, 9.99, 11.515], [2.066, 7.327, 10.01], [5.831, 7.925, 15.382], [0.488, 4.669, 14.662], [10.184, 0.565, 22.189], [8.436, 9.949, 21.902], [10.176, 0.727, 20.002], [6.684, 9.627, 23.714], [8.435, 7.225, 21.71], [8.432, 1.976, 21.703], [7.851, 7.593, 16.034], [9.925, 5.903, 19.858], [2.017, 0.386, 17.93], [4.933, 8.48, 23.291], [7.977, 9.336, 19.239], [6.238, 2.996, 15.475], [1.432, 8.481, 23.295], [1.432, 4.703, 21.905], [2.491, 6.916, 15.563], [4.933, 9.95, 21.9], [8.433, 3.226, 23.289], [3.728, 4.413, 16.341], [8.434, 4.7, 21.902], [1.391, 1.808, 12.94], [6.803, 10.38, 18.074], [3.184, 1.934, 23.658], [3.188, 7.185, 23.667], [5.776, 9.512, 12.308], [6.683, 5.814, 22.194], [3.184, 0.78, 20.11], [4.724, 2.578, 16.48], [0.424, 2.512, 17.672], [4.931, 4.702, 21.903], [6.68, 7.186, 23.662], [6.682, 1.934, 23.656], [3.451, 5.797, 19.994], [8.036, 9.528, 16.524], [4.929, 7.227, 21.707], [9.549, 7.175, 15.121], [4.931, 1.976, 21.702], [10.18, 1.933, 23.661], [1.433, 9.951, 21.902], [3.183, 0.565, 22.188], [1.43, 7.229, 21.712], [2.972, 8.534, 19.418], [6.993, 5.13, 18.272], [8.435, 8.479, 23.293], [1.339, 1.775, 19.403], [3.182, 9.627, 23.715], [1.43, 1.978, 21.705], [4.932, 3.226, 23.288], [10.185, 9.626, 23.718], [10.18, 7.184, 23.671], [9.18, 7.802, 19.405], [10.183, 5.816, 22.196], [10.417, 4.523, 18.444], [1.431, 3.229, 23.291], [6.685, 0.563, 22.187], [3.182, 5.817, 22.195], [8.593, 2.104, 19.687], [8.107, 6.958, 17.911], [5.302, 9.173, 18.778], [6.668, 0.999, 20.047], [0.86, 6.507, 14.432], [4.763, 7.379, 19.624], [5.252, 2.514, 19.73], [6.682, 4.375, 23.716], [4.928, 1.296, 18.178], [2.982, 3.211, 19.192], [7.084, 3.526, 19.69], [0.743, 0.25, 15.4], [10.182, 4.374, 23.718], [4.546, 6.118, 15.632], [3.181, 4.375, 23.718], [8.038, 1.478, 17.868], [2.92, 1.94, 15.698], [4.814, 9.486, 15.417], [8.692, 4.349, 17.475], [5.659, 0.353, 16.104], [2.404, 0.208, 15.921], [2.02, 7.62, 17.66], [0.919, 2.621, 14.719], [8.46, 8.844, 12.116], [8.021, 3.97, 15.171], [3.571, 10.108, 18.739], [6.609, 5.681, 16.292], [3.34, 4.822, 18.382], [9.604, 0.569, 11.366], [1.638, 5.452, 17.895], [10.268, 3.279, 19.954], [9.327, 2.279, 15.132], [6.447, 6.227, 19.888], [5.216, 3.955, 18.196], [4.295, 6.586, 17.771], [0.141, 8.256, 18.246], [9.54, 0.798, 16.529]]}, "structure_after_r2SCAN": {"cell_angstrom": [10.5, 10.5, 29.0], "elements": "O Si O O O O Si O O O Si O O Si O O Si Si Si O O Si O O O Si Si O Si O O O Si O O Si Si O O Si O Si O Si O O O O Si Si O O Si O O Si O O Si O O O O O O O Si O O O Si O O O Hf O O O O O Hf O O Hf O O Hf O O O Hf O O O Hf O O O Hf O Hf O O O O O O O O O O O Hf O O Hf Hf Hf O O Hf O O Hf Hf Hf Hf Hf Hf Hf O O O Hf Hf Hf O O O O O O Hf O O O Ti O O Ti Lu Lu O Lu Ti O Ti O O O O O O O O Lu", "tags": "0100100010110011011101001011001101001001100010000001001000010111011011111122122211121122122121122121112221121222221121222221212221111111211112121111111111111111111111", "positions_angstrom": [[7.891, 5.193, 6.42], [9.419, 1.84, 10.378], [6.822, 0.282, 8.15], [1.609, 0.13, 8.101], [1.853, 1.59, 10.374], [0.536, 1.276, 5.979], [8.693, 3.921, 7.084], [8.406, 7.182, 8.121], [3.325, 8.799, 11.599], [0.491, 7.145, 8.014], [10.163, 4.62, 9.647], [7.872, 1.873, 9.946], [2.058, 3.404, 5.47], [9.74, 7.282, 9.06], [9.753, 6.114, 10.19], [3.652, 5.353, 10.03], [4.563, 2.6, 8.359], [1.971, 7.943, 11.434], [4.2, 4.073, 10.835], [7.752, 4.882, 13.035], [5.439, 8.671, 7.853], [9.751, 9.428, 11.245], [3.94, 5.146, 5.332], [1.858, 6.798, 5.741], [5.717, 4.431, 11.277], [4.308, 0.776, 6.03], [6.375, 5.404, 12.422], [0.7, 8.941, 11.786], [6.03, 9.64, 9.004], [7.02, 7.79, 5.947], [3.445, 9.698, 14.159], [3.853, 0.916, 12.0], [7.302, 1.797, 8.416], [9.697, 8.747, 9.767], [4.41, 7.724, 5.586], [0.564, 7.515, 6.418], [6.942, 8.482, 11.625], [9.622, 7.086, 5.79], [4.414, 2.258, 5.282], [2.585, 1.949, 11.823], [5.169, 5.503, 13.513], [1.221, 1.483, 8.903], [6.127, 2.892, 8.457], [3.434, 6.524, 6.068], [3.93, 9.162, 16.496], [3.928, 3.719, 7.404], [5.436, 10.142, 5.673], [4.317, 1.161, 7.622], [8.194, 6.815, 6.541], [3.628, 3.622, 5.815], [8.135, 2.38, 7.132], [1.79, 6.746, 12.508], [0.884, 2.815, 6.4], [3.536, 6.479, 7.677], [10.12, 1.391, 9.0], [1.424, 10.497, 6.479], [8.848, 4.271, 8.645], [2.868, 0.084, 5.742], [5.616, 8.594, 6.237], [10.04, 3.351, 10.705], [0.703, 9.109, 6.16], [6.613, 6.947, 11.876], [3.193, 3.488, 11.968], [4.86, 10.218, 9.96], [10.112, 3.799, 6.311], [4.094, 2.772, 9.856], [2.55, 6.036, 9.068], [1.507, 2.741, 7.916], [1.223, 4.954, 9.125], [6.952, 8.819, 10.047], [4.388, 9.994, 11.5], [2.062, 7.354, 9.926], [6.018, 7.745, 15.011], [0.675, 4.645, 14.71], [10.78, 0.421, 21.807], [9.033, 9.805, 21.52], [10.784, 0.606, 19.642], [7.281, 9.483, 23.332], [9.032, 7.081, 21.328], [9.028, 1.831, 21.321], [8.021, 7.331, 15.661], [10.484, 5.709, 19.53], [2.51, 0.23, 17.674], [5.53, 8.335, 22.909], [8.456, 9.087, 19.008], [6.795, 2.842, 15.181], [2.029, 8.337, 22.913], [2.029, 4.558, 21.523], [2.806, 6.808, 15.342], [5.53, 9.806, 21.518], [9.029, 3.082, 22.907], [4.103, 4.199, 16.019], [9.031, 4.556, 21.521], [1.554, 1.823, 13.01], [7.352, 10.13, 17.868], [3.781, 1.79, 23.276], [3.785, 7.041, 23.285], [5.748, 9.432, 12.355], [7.28, 5.67, 21.812], [3.869, 0.677, 19.719], [5.212, 2.339, 16.046], [1.425, 2.752, 17.28], [5.528, 4.558, 21.521], [7.277, 7.042, 23.28], [7.279, 1.79, 23.274], [4.021, 5.658, 19.659], [8.071, 9.267, 16.123], [5.526, 7.082, 21.325], [9.762, 7.143, 14.764], [5.528, 1.832, 21.321], [10.776, 1.789, 23.28], [2.029, 9.807, 21.52], [3.78, 0.421, 21.806], [2.027, 7.084, 21.33], [3.554, 8.406, 19.125], [7.459, 4.882, 17.887], [9.031, 8.334, 22.911], [1.927, 1.705, 19.021], [3.779, 9.483, 23.333], [2.026, 1.834, 21.323], [5.528, 3.082, 22.906], [10.782, 9.481, 23.336], [10.777, 7.039, 23.289], [9.604, 7.498, 19.037], [10.779, 5.672, 21.814], [10.931, 4.417, 17.998], [2.028, 3.084, 22.909], [7.282, 0.419, 21.805], [3.779, 5.672, 21.813], [9.152, 1.87, 19.278], [8.532, 6.749, 17.504], [5.822, 8.942, 18.344], [7.238, 0.812, 19.661], [1.1, 6.449, 14.31], [5.325, 7.192, 19.268], [5.727, 2.303, 19.32], [7.279, 4.23, 23.334], [5.54, 1.071, 17.722], [3.642, 3.071, 19.006], [7.61, 3.288, 19.244], [0.92, 0.178, 15.403], [10.779, 4.23, 23.337], [4.79, 5.966, 15.337], [3.778, 4.23, 23.336], [8.796, 1.078, 17.42], [3.327, 1.684, 15.403], [5.087, 9.371, 14.808], [9.173, 4.174, 17.067], [5.841, 0.345, 15.325], [2.676, 0.027, 15.662], [2.504, 7.518, 17.451], [1.282, 2.615, 14.898], [8.455, 8.89, 12.136], [8.491, 3.969, 14.772], [4.13, 9.952, 18.346], [6.988, 5.503, 15.906], [3.839, 4.639, 18.051], [9.641, 0.562, 11.377], [2.184, 5.406, 17.675], [10.753, 3.098, 19.441], [9.679, 2.246, 14.708], [7.034, 6.041, 19.515], [5.704, 3.737, 17.784], [4.825, 6.375, 17.445], [0.56, 7.998, 17.881], [9.393, 0.416, 15.488]]}, "run_times": ["melt and quench of 2 cells with the learned potential PET-MAD, 64 runs (166 atoms): 2,174 to 5,168 s each on 4 vCPUs (AMD EPYC, Intel Xeon).", "r²SCAN relaxation, 128 runs (166 atoms): 127 to 1,199 s each on 16 vCPUs (AMD EPYC, Intel Xeon).", "HSE06 single point, 3 runs (166 atoms): 508 to 997 s each on 16 vCPUs (AMD EPYC, Intel Xeon)."]}